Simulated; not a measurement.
{"material": "amorphous SiO₂/largely crystalline HfO₂ with an oxide layer of 75% Nd and 25% Sm", "family": "dipole layers between amorphous silica and largely crystalline hafnia", "design": {"dopant": "Sm", "codopant": "Nd", "share": 75}, "added_cations_1e14_per_cm2": {"Nd": 5.44, "Sm": 1.81}, "method": "Learned potentials made this structure. NEP89 quenched the two films, and PET-MAD relaxed them, and then, with every mass set to 25 u, melted the middle of the stack at 5000 K, held it at 3200 K for 4.5 ps, cooled it to 1400 K in 9 ps and then to 100 K, and relaxed it. r²SCAN in our DFT code at 500 eV (PAW, Γ point, dipole correction) then relaxed it for up to 12 steps, towards 0.12 eV/Å. Atoms tagged 0 stayed where the potentials put them, and those tagged 2 moved as one body. The undoped stacks' and crystalline oxides' values were calculated beforehand in our DFT code, with the same PAW files. A threshold shift is the vacuum step of a blank, which is the same stack with a layer of HfO₂, less this stack's. The learned potential is poor for open 4f shells, so it melted La in place of Nd, and only the DFT relaxation tells the two apart. There Nd is trivalent, with its 4f electrons held in the core, so their levels are left out of the gap. The learned potential is poor for open 4f shells, so it melted Y in place of Sm, and only the DFT relaxation tells the two apart. There Sm is trivalent, with its 4f electrons held in the core, so their levels are left out of the gap.", "check_against_measurements": "This method missed its check: for six elements, differences between mean shifts were 0.32 V off, where 0.25 was allowed and predicting no change gives 0.44. That supports a large change's direction, and not its size. The other quantities are unchecked. No measured shift was compared for Nd. No measured shift was compared for Sm.", "limits": "There is no silicon channel, gate metal or fixed charge, and the layer was put at the interface by hand. The potentials have no explicit long-range electrostatics. PET-MAD's energies favour large dipoles more than r²SCAN's do, so it probably exaggerates differences between layers. The slab's free faces can set its gap. The melt's height is fixed by an assumed volume for each oxide, which the added thickness mostly repeats.", "note": "This is one small glass. Its step scatters from glass to glass by 0.6 to 1.2 V, depending on the layer, so only the mean of many is a prediction. A state's shares are as our DFT code divides it among the atoms, and another division would give other shares.", "caution": "Some of these results are doubtful; see the notes after them.", "zero_of_the_shifts": "The blank only adds HfO₂ to HfO₂, which should shift nothing, yet its vacuum step lies 0.26 ± 0.05 V from that of the stack with no layer, for an unknown cause. So the zero of these shifts is unsure by about that much, and those from the blank were mostly more negative than the measured ones.", "threshold_shift_of_all_cells_V": {"mean": -0.48, "standard_error": 0.07, "cells": 128, "mean_from_the_stack_with_no_layer": -0.215}, "r2SCAN": {"vacuum_step_hafnia_less_silica_eV": -0.714, "slab_gap_eV": 4.243, "highest_filled_state_shares": {"Si": 0.0, "O": 0.95, "Hf": 0.04, "Nd": 0.0, "Sm": 0.0}, "lowest_empty_state_shares": {"Si": 0.06, "O": 0.64, "Hf": 0.09, "Nd": 0.2, "Sm": 0.01}, "threshold_shift_V": -0.83, "largest_force_left_eV_per_angstrom": 1.886, "dopants": {"Nd": {"effective_coordination_number": 5.27, "oxygen_bond_angstrom": 2.35, "share_of_its_oxygens_on_Si": 0.38, "share_of_its_oxygens_on_Hf": 0.69}, "Sm": {"effective_coordination_number": 5.4, "oxygen_bond_angstrom": 2.29, "share_of_its_oxygens_on_Si": 0.36, "share_of_its_oxygens_on_Hf": 0.64}}, "Si_O_Si_bridges": 42, "oxygens_on_one_Si": 12, "O_O_bonds": 0}, "structure_from_the_learned_potentials": {"cell_angstrom": [10.5, 10.5, 29.0], "elements": "Si O Si Si Si O O O O Si O O Si O O O O O Si O O Si O O Si Si O Si O Si O O O O Si O O Si O Si O O O Si Si O Si Si Si O Si O O O Si O O O O O O O O Si O O O O O Si O O Hf O Hf O O O O O O Hf O O O Hf Hf O Hf O O Hf Hf Hf O O Hf O Hf O O Hf Hf Hf O Hf O O O Hf O O Hf Hf Hf O O O O O O Hf O O Hf O O O O O O O O O O Hf O O Hf Hf O O O O Nd O Sm O O O O O O O Nd Nd Nd O Nd Sm Nd O O O", "tags": "00001001110001000001110011011001110110111000011011000011100110111100100022121212221221212222211121112112212222112212212112211122222111111211111111111111111111111111", "positions_angstrom": [[8.664, 9.329, 6.094], [10.185, 8.838, 6.034], [7.684, 6.596, 5.948], [7.259, 2.282, 8.373], [9.934, 0.422, 15.21], [2.057, 10.131, 6.016], [5.978, 1.662, 7.58], [3.275, 6.378, 12.058], [5.504, 7.61, 11.551], [2.824, 2.368, 8.946], [9.453, 3.037, 5.101], [3.985, 9.291, 7.491], [4.941, 5.082, 6.121], [9.797, 2.292, 10.924], [10.035, 4.465, 7.35], [1.264, 8.725, 8.079], [8.048, 9.364, 7.614], [1.68, 3.224, 8.147], [7.469, 8.053, 8.414], [3.579, 3.231, 13.592], [3.726, 7.342, 9.566], [6.563, 5.469, 14.747], [6.226, 5.941, 5.604], [8.746, 0.332, 5.484], [5.259, 4.39, 9.058], [4.406, 6.636, 10.913], [8.416, 2.32, 7.258], [9.224, 0.907, 10.248], [4.138, 3.241, 9.151], [5.539, 1.998, 6.034], [4.389, 0.881, 5.763], [7.904, 5.91, 13.915], [1.926, 9.627, 10.458], [7.822, 1.341, 9.565], [3.386, 0.126, 6.805], [2.69, 1.604, 10.419], [0.447, 4.601, 9.87], [2.026, 5.938, 5.968], [10.113, 9.372, 15.699], [3.227, 0.041, 10.711], [6.745, 3.702, 8.976], [6.88, 1.986, 5.111], [7.811, 8.13, 5.346], [4.512, 8.522, 8.792], [0.859, 4.606, 8.264], [10.356, 0.252, 9.26], [10.46, 3.785, 11.231], [1.22, 8.806, 6.458], [8.962, 8.519, 10.981], [5.142, 5.275, 10.384], [9.922, 4.499, 5.721], [8.8, 5.603, 5.325], [1.813, 5.718, 7.569], [5.887, 7.891, 8.273], [9.224, 6.068, 12.935], [10.338, 8.243, 10.189], [7.8, 8.069, 9.969], [4.932, 5.23, 7.724], [3.539, 5.602, 5.502], [8.941, 7.547, 12.271], [1.111, 3.515, 12.349], [0.9, 5.006, 5.204], [4.468, 9.828, 9.914], [0.726, 9.36, 9.442], [8.83, 10.143, 11.242], [5.308, 6.52, 14.569], [4.967, 3.49, 5.81], [1.839, 7.519, 5.715], [10.468, 6.163, 13.96], [8.409, 1.913, 5.687], [7.998, 6.759, 7.562], [3.024, 1.074, 8.048], [6.312, 5.322, 22.374], [7.424, 3.572, 22.083], [10.188, 0.173, 19.787], [10.145, 0.07, 21.886], [8.632, 7.039, 18.114], [7.754, 1.823, 23.897], [5.967, 1.892, 16.15], [4.945, 1.82, 23.849], [10.144, 3.565, 21.881], [3.648, 0.069, 23.472], [6.164, 3.942, 14.432], [2.175, 0.069, 22.08], [7.425, 0.074, 22.084], [7.213, 8.721, 18.421], [1.06, 1.819, 22.362], [3.538, 5.426, 20.064], [1.062, 8.82, 22.365], [2.503, 8.82, 23.895], [2.503, 1.822, 23.888], [8.9, 3.57, 23.47], [1.062, 5.318, 22.363], [10.07, 7.093, 19.692], [6.12, 6.921, 18.428], [6.894, 5.724, 16.321], [6.313, 8.824, 22.372], [0.83, 6.886, 18.051], [5.189, 7.303, 16.572], [8.87, 9.112, 19.463], [4.896, 0.072, 21.889], [7.441, 5.297, 18.6], [5.014, 0.03, 16.39], [8.899, 0.072, 23.472], [7.756, 5.321, 23.899], [4.89, 10.42, 19.652], [10.197, 1.82, 23.842], [4.946, 5.321, 23.848], [2.174, 7.07, 22.081], [6.309, 1.823, 22.373], [9.278, 0.528, 13.731], [5.584, 1.805, 20.184], [3.648, 7.069, 23.473], [3.646, 3.57, 23.472], [4.621, 7.111, 19.827], [10.142, 7.068, 21.882], [4.946, 8.819, 23.845], [7.013, 8.445, 16.369], [2.503, 5.319, 23.894], [6.094, 3.775, 18.231], [3.531, 8.809, 19.968], [8.902, 7.07, 23.473], [7.756, 8.826, 23.899], [0.887, 5.37, 20.184], [4.818, 3.679, 19.766], [6.104, 5.304, 20.28], [4.895, 7.07, 21.889], [10.198, 5.318, 23.838], [4.895, 3.57, 21.89], [2.175, 3.571, 22.077], [10.198, 8.815, 23.841], [8.728, 3.886, 18.007], [0.79, 8.761, 20.204], [6.14, 8.802, 20.229], [4.946, 8.944, 17.845], [2.186, 5.217, 18.536], [8.906, 1.733, 19.507], [7.424, 7.073, 22.089], [9.994, 3.572, 19.671], [4.433, 3.181, 15.392], [3.324, 3.446, 18.483], [3.54, 1.345, 15.483], [3.594, 6.683, 17.816], [3.698, 0.544, 18.094], [4.812, 8.733, 13.324], [0.769, 3.82, 18.113], [2.21, 1.623, 13.409], [0.862, 1.236, 15.136], [3.051, 4.476, 15.91], [8.796, 1.252, 16.097], [8.863, 5.361, 20.054], [0.716, 0.077, 18.089], [0.852, 1.893, 20.236], [6.512, 0.159, 18.196], [2.275, 5.219, 13.682], [1.84, 1.938, 17.375], [9.202, 7.373, 15.907], [9.343, 4.809, 11.908], [7.367, 1.55, 14.157], [7.538, 2.085, 17.791], [2.228, 8.834, 18.019], [4.013, 8.761, 15.595], [5.926, 10.383, 14.455], [3.436, 0.063, 12.328]]}, "structure_after_r2SCAN": {"cell_angstrom": [10.5, 10.5, 29.0], "elements": "Si O Si Si Si O O O O Si O O Si O O O O O Si O O Si O O Si Si O Si O Si O O O O Si O O Si O Si O O O Si Si O Si Si Si O Si O O O Si O O O O O O O O Si O O O O O Si O O Hf O Hf O O O O O O Hf O O O Hf Hf O Hf O O Hf Hf Hf O O Hf O Hf O O Hf Hf Hf O Hf O O O Hf O O Hf Hf Hf O O O O O O Hf O O Hf O O O O O O O O O O Hf O O Hf Hf O O O O Nd O Sm O O O O O O O Nd Nd Nd O Nd Sm Nd O O O", "tags": "00001001110001000001110011011001110110111000011011000011100110111100100022121212221221212222211121112112212222112212212112211122222111111211111111111111111111111111", "positions_angstrom": [[8.664, 9.329, 6.094], [10.185, 8.838, 6.034], [7.684, 6.596, 5.948], [7.259, 2.282, 8.373], [9.838, 0.786, 14.791], [2.057, 10.131, 6.016], [5.978, 1.662, 7.58], [3.302, 6.613, 12.067], [5.57, 7.677, 11.389], [2.822, 2.374, 8.938], [9.453, 3.037, 5.101], [3.985, 9.291, 7.491], [4.941, 5.082, 6.121], [9.894, 2.371, 10.724], [10.035, 4.465, 7.35], [1.264, 8.725, 8.079], [8.048, 9.364, 7.614], [1.68, 3.224, 8.147], [7.469, 8.053, 8.414], [3.468, 3.479, 13.792], [3.703, 7.342, 9.521], [6.546, 5.61, 14.546], [6.226, 5.941, 5.604], [8.746, 0.332, 5.484], [5.25, 4.398, 9.066], [4.412, 6.695, 10.889], [8.416, 2.32, 7.258], [9.266, 0.948, 10.223], [4.154, 3.222, 9.113], [5.539, 1.998, 6.034], [4.389, 0.881, 5.763], [7.875, 5.869, 13.664], [1.922, 9.662, 10.446], [7.826, 1.349, 9.571], [3.386, 0.126, 6.805], [2.692, 1.632, 10.414], [0.497, 4.701, 9.838], [2.026, 5.938, 5.968], [9.911, 9.662, 14.905], [3.227, 0.064, 10.68], [6.734, 3.699, 8.982], [6.88, 1.986, 5.111], [7.811, 8.13, 5.346], [4.512, 8.522, 8.792], [0.859, 4.606, 8.264], [10.354, 0.248, 9.211], [10.485, 3.845, 11.152], [1.22, 8.806, 6.458], [8.997, 8.57, 10.95], [5.065, 5.262, 10.399], [9.922, 4.499, 5.721], [8.8, 5.603, 5.325], [1.813, 5.718, 7.569], [5.887, 7.891, 8.273], [9.221, 6.081, 12.782], [10.362, 8.234, 10.168], [7.83, 8.115, 9.952], [4.932, 5.23, 7.724], [3.539, 5.602, 5.502], [8.954, 7.621, 12.253], [1.132, 3.662, 12.265], [0.9, 5.006, 5.204], [4.463, 9.849, 9.887], [0.728, 9.372, 9.433], [8.907, 10.182, 11.232], [5.393, 6.745, 14.315], [4.967, 3.49, 5.81], [1.839, 7.519, 5.715], [10.44, 6.204, 13.83], [8.409, 1.913, 5.687], [7.998, 6.759, 7.562], [3.024, 1.074, 8.048], [6.549, 5.46, 21.993], [7.66, 3.71, 21.702], [10.339, 0.29, 19.438], [10.382, 0.208, 21.505], [8.864, 7.256, 17.681], [7.991, 1.961, 23.516], [5.925, 2.074, 16.011], [5.182, 1.958, 23.468], [10.381, 3.703, 21.5], [3.884, 0.208, 23.091], [6.012, 4.105, 14.422], [2.412, 0.207, 21.699], [7.662, 0.212, 21.703], [7.406, 8.89, 18.115], [1.297, 1.957, 21.982], [3.696, 5.42, 19.553], [1.299, 8.958, 21.984], [2.74, 8.959, 23.514], [2.739, 1.96, 23.508], [9.136, 3.708, 23.089], [1.298, 5.456, 21.983], [10.304, 7.232, 19.313], [6.314, 7.13, 18.125], [6.987, 5.963, 16.063], [6.549, 8.962, 21.991], [1.084, 7.028, 17.697], [5.313, 7.528, 16.291], [9.034, 9.228, 19.21], [5.133, 0.21, 21.508], [7.662, 5.521, 18.216], [5.037, 0.225, 16.115], [9.136, 0.21, 23.091], [7.993, 5.459, 23.518], [5.06, 10.537, 19.346], [10.434, 1.959, 23.461], [5.183, 5.459, 23.467], [2.411, 7.208, 21.7], [6.546, 1.961, 21.992], [9.302, 1.374, 13.362], [5.828, 1.99, 19.74], [3.885, 7.207, 23.092], [3.882, 3.708, 23.091], [4.798, 7.197, 19.494], [10.379, 7.207, 21.501], [5.182, 8.957, 23.464], [7.099, 8.659, 16.036], [2.74, 5.458, 23.513], [6.271, 4.062, 17.818], [3.749, 8.897, 19.732], [9.138, 7.208, 23.092], [7.992, 8.964, 23.518], [1.066, 5.508, 19.79], [4.999, 3.833, 19.316], [6.284, 5.419, 19.899], [5.131, 7.208, 21.508], [10.434, 5.456, 23.458], [5.131, 3.708, 21.509], [2.412, 3.71, 21.696], [10.434, 8.953, 23.46], [8.94, 4.072, 17.708], [1.016, 8.896, 19.836], [6.334, 8.933, 19.887], [5.047, 9.142, 17.553], [2.38, 5.386, 17.935], [9.147, 1.911, 19.263], [7.661, 7.211, 21.708], [10.217, 3.791, 19.321], [4.341, 3.45, 15.659], [3.759, 3.567, 17.594], [3.507, 1.548, 15.451], [3.801, 6.945, 17.577], [3.731, 0.648, 17.942], [4.875, 8.871, 13.144], [1.008, 3.922, 17.753], [2.208, 1.793, 13.327], [0.817, 1.45, 15.069], [3.0, 5.115, 15.76], [8.668, 1.382, 15.793], [9.046, 5.588, 19.704], [0.726, 0.032, 17.682], [1.143, 1.976, 19.796], [6.651, 0.257, 17.911], [2.239, 5.391, 13.597], [1.872, 1.904, 17.221], [9.16, 7.677, 15.438], [9.321, 4.852, 11.741], [7.197, 1.942, 14.018], [7.632, 2.243, 17.618], [2.455, 8.965, 17.849], [4.046, 8.947, 15.335], [5.918, 10.621, 14.192], [3.478, 0.094, 12.279]]}, "notes_on_the_results": {"known_limit": "Where our DFT code holds a lanthanide's 4f shell in the core, it uses pslibrary's PAW files with an added f projector. That projector was set by agreement with VASP, so a repeat in VASP isn't wholly independent. "}, "run_times": ["melt and quench of 2 cells with the learned potential PET-MAD, 64 runs (164 atoms): 2,916 to 4,838 s each on 4 vCPUs (AMD EPYC, Intel Xeon).", "r²SCAN relaxation in our DFT code, 128 runs (164 atoms): 154 to 1,115 s each on 16 vCPUs (AMD EPYC, Intel Xeon).", "HSE06 single point in our DFT code, 4 runs (164 atoms): 474 to 1,267 s each on 16 vCPUs (AMD EPYC, Intel Xeon)."]}